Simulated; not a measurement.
{"formula": "Cs3ScU2Se6", "space_group": "C2/m", "property": "relaxed structure and formation energy", "method": {"name": "r²SCAN+rVV10", "program": "dft", "known_error": "On compounds of Pa to Cm in our tests, with or without rVV10, it missed over 50 measured formation enthalpies by 0.07 to 0.08 eV per atom and 147 volumes by 2.2% on average. Its competing phases and elements may have used any of our builds. Put on one zero, their energies agreed within 0.13 meV per atom in nine of ten, but about one magnetic run in fifty ended in another state."}, "notes": ["A learned potential took the relaxation's first steps, and DFT finished it. No distortion of lower symmetry was looked for, except any that an order of spins or orbitals brings, so the crystal may be unstable against one.", "The hull is built from a list of measured and predicted phases of these elements, in the same method. Most of those were relaxed by a learned potential and then loosely by DFT, which in a few left the potential's cell as it was.", "In our tests the cohesive energies of 22 transition metals missed by 0.4 eV per atom on average, and a compound carries its elements' errors in proportion.", "In our tests the cohesive energies of Th to Cm missed by up to 1 eV per atom.", "A label such as Cs1 counts that element's sites, in the structure's order.", "The formation energy is relative to bcc Cs, hcp Sc (ferromagnetic in r²SCAN+rVV10, unlike the real metal; the moments lower that metal by about 40 meV per Sc atom), α-U and trigonal Se.", "Our list of phases has no other structure of this formula, so none was compared.", "A partly filled 5f shell has several states in r²SCAN, and a calculation can end in one that is up to 0.1 eV per atom above the lowest, with another gap and another ranking of the magnetic orders.", "The moments on uranium are the spins alone, without the orbital moment, which opposes the spin and is usually as large or larger. The real moments on uranium, and their order, may be quite different, or they may vanish.", "Uranium has no stable isotope, so this crystal is radioactive.", "r²SCAN+rVV10 can give a metal moments that are too large, or that the real one lacks, and can choose the wrong order."], "caution": "Some of these results are doubtful; see the notes after them.", "values": {"formation_energy_eV_per_atom": -1.694, "energy_above_hull_meV_per_atom": 11, "cohesive_energy_eV_per_atom": 4.59, "band_gap_eV": 0.0, "states_at_fermi_level_per_eV_per_atom": 0.07, "unenhanced_sommerfeld_coefficient_mJ_per_K2_per_mol_of_atoms": 0.17, "density_g_per_cm3": 5.98, "volume_Å3_per_atom": 32.25, "magnetic_order": "ferromagnetic", "kind_of_order_is_decided_in_this_method": false, "net_moment_μB_per_formula_unit": 6.0, "formation_energy_with_spin_orbit_eV_per_atom": -1.678, "band_gap_with_spin_orbit_eV": 0.0, "states_at_fermi_level_with_spin_orbit_per_eV_per_atom": null, "dimensions_of_bonding": 3, "is_polar": false, "nearest_neighbours_Å": {"Sc–Se": 2.78, "U–Se": 2.95, "Cs–Se": 3.53}, "neighbours": {"Cs1": "6 Se (4 at 3.53 and 2 at 3.66 Å)", "Cs2": "6 Se (2 at 3.54, 2 at 3.55 and 2 at 3.64 Å)", "Sc": "6 Se (4 at 2.78 and 2 at 2.79 Å) [ScSe₆ octahedron]", "U": "6 Se at 2.95 Å [USe₆ octahedron, angles 82 to 95°]", "Se1": "1 Sc at 2.79 Å, 2 U at 2.95 Å and 3 Cs (2 at 3.55 and 1 at 3.66 Å)", "Se2": "1 Sc at 2.78 Å, 2 U at 2.95 Å and 3 Cs (1 at 3.53, 1 at 3.54 and 1 at 3.64 Å)"}, "lowest_mixture_of_other_formulas": [{"formula": "CsUSe2", "space_group": "P6_3/mmc", "share_of_atoms": 0.667, "formation_energy_eV_per_atom": -1.624, "structure_is_from": "Alexandria"}, {"formula": "CsScSe2", "space_group": "P6_3/mmc", "share_of_atoms": 0.333, "formation_energy_eV_per_atom": -1.867, "structure_is_from": "Alexandria"}], "energy_above_that_mixture_meV_per_atom": 11}, "structure": {"cell": {"a": 7.334, "b": 12.685, "c": 8.672, "beta": 106.37}, "sites": [["Cs", "2a", 0, 0, 0], ["Cs", "4g", 0, 0.3296, 0], ["Sc", "2d", 0, 0.5, 0.5], ["U", "4h", 0, 0.1661, 0.5], ["Se", "4i", 0.2473, 0, 0.6881], ["Se", "8j", 0.2196, 0.3423, 0.6859]], "relaxed_in": "r²SCAN+rVV10", "before_relaxation": {"source": "a calculated one from the Alexandria database", "space_group": "C2/m", "cell": {"a": 7.284, "b": 12.614, "c": 8.751, "beta": 106.12}, "sites": [["Cs", "2a", 0, 0, 0], ["Cs", "4g", 0, 0.3321, 0], ["Sc", "2d", 0, 0.5, 0.5], ["U", "4h", 0, 0.1666, 0.5], ["Se", "4i", 0.239, 0, 0.6847], ["Se", "8j", 0.2226, 0.3387, 0.684]]}}, "notes_on_the_results": {"notes": ["The values with spin–orbit coupling rest on a further run, with no atom moved and the spins started along c. All the others leave it out. With Pa to Cm we haven't tested the coupling's effect on the formation energy against measurement, and it can differ much between functionals and between programs. The states vary steeply with energy near the Fermi level, so their average can be far from the density at that level itself.", "The states at the Fermi level are averaged over about 0.1 eV. Its bands overlap so little that this average may be what gives it most of them, so they and the Sommerfeld coefficient are only rough.", "Through its 6 Se, Sc shares edges with 6 U. Through its 6 Se, U shares edges with 3 Sc and 3 U. That count leaves out Cs.", "The magnetic order is undecided, since an order that lay near or below parallel spins in rougher runs has no final run on this structure.", "Any gap is under 0.05 eV, as the valence and conduction bands touch or nearly do. They are at most 0.03 eV apart. r²SCAN puts the filled 5f levels of uranium too high and the empty ones too low, which can close a gap, and then makes its magnetic order unreliable.", "With spin–orbit coupling it has no gap, as the valence and conduction bands, of both spins together, overlap by at least 0.08 eV.", "Its bands, in r²SCAN+rVV10, touch or overlap only slightly, and that functional can close a real gap."]}, "run_times": {"relaxation_and_ground_state": ["The learned potential PET-OMat, first guess at the structure, which DFT may not use (12 atoms): 9 s on 4 vCPUs (AMD EPYC).", "r²SCAN+rVV10 single point (12 atoms, 30 k-points, spin-polarised): 4.2 min on 4 vCPUs (Intel Xeon).", "r²SCAN+rVV10 single point, 14 runs (spin-polarised): from 45 s (12 atoms, 96 k-points, light settings) to 6.3 min (12 atoms, 100 k-points, light settings) on 16 vCPUs, summing to 34 min.", "r²SCAN+rVV10 relaxation (12 atoms, 100 k-points, spin-polarised, 5 steps): 5.1 min on 16 vCPUs (Intel Xeon).", "r²SCAN+rVV10 relaxation, 2 runs (24 atoms, spin-polarised): 26 min (120 k-points, 2 steps) and 32 min (60 k-points, 4 steps) on 32 vCPUs.", "r²SCAN+rVV10 single point, 11 runs: from 11 s (12 atoms, 100 k-points, light settings) to 5.9 min (24 atoms, 120 k-points, spin-polarised) on 16 vCPUs, summing to 29 min.", "r²SCAN+rVV10 relaxation, with its SCF unconverged, 2 runs (24 atoms, spin-polarised): 11 min (60 k-points) and 14 min (120 k-points) on 16 vCPUs (Intel Xeon).", "r²SCAN+rVV10 single point with band energies, 5 runs (12 atoms, 245 k-points, spin-polarised): from 85 s (bands at 51 k-points) to 3.2 min (bands at 203 k-points) on 16 vCPUs, summing to 12 min.", "r²SCAN+rVV10 single point with density of states (12 atoms, 48 k-points, 384-point k-mesh for the density of states, spin-polarised): 11 min on 16 vCPUs (Intel Xeon).", "r²SCAN+rVV10+SOC single point with density of states (12 atoms, 48 k-points, 384-point k-mesh for the density of states): 5.6 min on 16 vCPUs (Intel Xeon).", "r²SCAN+rVV10+SOC single point with band energies (12 atoms, 48 k-points, bands at 13 k-points): 98 s on 16 vCPUs (Intel Xeon).", "Together these used 64 vCPU-hours."]}}